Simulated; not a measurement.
{"series": "Defects on Al's site in Al2O3, at a charge of −3, as scatterers of heat", "what_changes": "the guest", "about": "These values are gathered from the members' own records, and the series may have further members that aren't given here. A pair of members is compared in the methods that have both. The methods disagree on it if two put it in opposite orders, each by more than any stated margin, and it's otherwise too close to tell if one is within that margin. Signs are counted likewise. A percentage is null where the mean size is within the margin. Agreement between methods doesn't show that they're right.", "quantities": [{"quantity": "the thermal resistivity that 1e20 defects per cm³ add at 300 K, in m K/kW", "methods_and_checks": ["Each value is from VASP's force constants in that method, our T-matrix for one defect, and phono3py's Boltzmann equation, with our own sum over the three lowest branches. HSE06 and PBEsol take part of their force constants from r²SCAN, so the three aren't independent. Scattering by free carriers is left out, and for dopants that give them the measured added resistivity is typically four times r²SCAN's. For other impurities r²SCAN's is typically off by a factor of 1.6, either way. Both missed our pass mark of 1.5. Defects nearly always lower the conductivity, so the tally of signs says little here."], "members": [{"member": "a vacancy", "r²SCAN": 8.37, "HSE06": 8.63, "PBEsol": 8.69}, {"member": "Ge", "note": "In r²SCAN the guest has moved 0.7 Å off the site of the Al that it replaces, so it isn't a plain substitution.", "r²SCAN": 19.9, "HSE06": 20.0, "PBEsol": 20.9}, {"member": "Pt", "note": "In r²SCAN the guest has moved 1.0 Å off the site of the Al that it replaces, so it isn't a plain substitution.", "r²SCAN": 23.7, "HSE06": 23.8, "PBEsol": 24.7}], "agreement": {"all methods": {"on_each_member's_sign": {"agree": 3, "disagree": 0}, "on_each_pair's_order": {"agree": 3, "disagree": 0}}, "HSE06 against r²SCAN": {"on_each_member's_sign": {"agree": 3, "disagree": 0}, "on_each_pair's_order": {"agree": 3, "disagree": 0}, "mean_difference": 0.153, "mean_absolute_difference_as_percent_of_the_mean_size": 0.9, "mean_absolute_difference_in_changes_between_members_as_percent_of_their_mean_size": 1.0}, "PBEsol against r²SCAN": {"on_each_member's_sign": {"agree": 3, "disagree": 0}, "on_each_pair's_order": {"agree": 3, "disagree": 0}, "mean_difference": 0.773, "mean_absolute_difference_as_percent_of_the_mean_size": 4.5, "mean_absolute_difference_in_changes_between_members_as_percent_of_their_mean_size": 4.4}}}, {"quantity": "the fall in the conductivity, as a mean over directions, at 300 K with 1e20 defects per cm³, in per cent", "methods_and_checks": ["Each value is from VASP's force constants in that method, our T-matrix for one defect, and phono3py's Boltzmann equation, with our own sum over the three lowest branches. HSE06 and PBEsol take part of their force constants from r²SCAN, so the three aren't independent. Scattering by free carriers is left out, and for dopants that give them the measured added resistivity is typically four times r²SCAN's. For other impurities r²SCAN's is typically off by a factor of 1.6, either way. Both missed our pass mark of 1.5. Defects nearly always lower the conductivity, so the tally of signs says little here."], "members": [{"member": "a vacancy", "r²SCAN": 24.5, "HSE06": 24.0, "PBEsol": 23.8}, {"member": "Ge", "note": "In r²SCAN the guest has moved 0.7 Å off the site of the Al that it replaces, so it isn't a plain substitution.", "r²SCAN": 43.6, "HSE06": 42.3, "PBEsol": 42.9}, {"member": "Pt", "note": "In r²SCAN the guest has moved 1.0 Å off the site of the Al that it replaces, so it isn't a plain substitution.", "r²SCAN": 47.9, "HSE06": 46.6, "PBEsol": 47.0}], "agreement": {"margin": 1.0, "all methods": {"on_each_member's_sign": {"agree": 3, "disagree": 0}, "on_each_pair's_order": {"agree": 3, "disagree": 0}}, "HSE06 against r²SCAN": {"on_each_member's_sign": {"agree": 3, "disagree": 0}, "on_each_pair's_order": {"agree": 3, "disagree": 0}, "mean_difference": -1.03, "mean_absolute_difference_as_percent_of_the_mean_size": 2.7, "mean_absolute_difference_in_changes_between_members_as_percent_of_their_mean_size": 3.4}, "PBEsol against r²SCAN": {"on_each_member's_sign": {"agree": 3, "disagree": 0}, "on_each_pair's_order": {"agree": 3, "disagree": 0}, "mean_difference": -0.767, "mean_absolute_difference_as_percent_of_the_mean_size": 2.0, "mean_absolute_difference_in_changes_between_members_as_percent_of_their_mean_size": 0.9}}}, {"quantity": "the guest's mean stiffness against being moved alone, as a change in per cent from that of the atom that it replaces", "methods_and_checks": ["Each value is from VASP's force constants in that method, our T-matrix for one defect, and phono3py's Boltzmann equation, with our own sum over the three lowest branches. HSE06 and PBEsol take part of their force constants from r²SCAN, so the three aren't independent. Scattering by free carriers is left out, and for dopants that give them the measured added resistivity is typically four times r²SCAN's. For other impurities r²SCAN's is typically off by a factor of 1.6, either way. Both missed our pass mark of 1.5."], "members": [{"member": "Ge", "note": "In r²SCAN the guest has moved 0.7 Å off the site of the Al that it replaces, so it isn't a plain substitution.", "r²SCAN": -20.0, "HSE06": -18.0, "PBEsol": -22.0}, {"member": "Pt", "note": "In r²SCAN the guest has moved 1.0 Å off the site of the Al that it replaces, so it isn't a plain substitution.", "r²SCAN": -2.0, "HSE06": -2.0, "PBEsol": -2.0}], "agreement": {"margin": 2.0, "all methods": {"on_each_member's_sign": {"agree": 1, "disagree": 0, "too_close_to_tell": 1}, "on_each_pair's_order": {"agree": 1, "disagree": 0}}, "HSE06 against r²SCAN": {"on_each_member's_sign": {"agree": 1, "disagree": 0, "too_close_to_tell": 1}, "on_each_pair's_order": {"agree": 1, "disagree": 0}, "mean_difference": 1.0, "mean_absolute_difference_as_percent_of_the_mean_size": 9.1, "mean_absolute_difference_in_changes_between_members_as_percent_of_their_mean_size": 11.1}, "PBEsol against r²SCAN": {"on_each_member's_sign": {"agree": 1, "disagree": 0, "too_close_to_tell": 1}, "on_each_pair's_order": {"agree": 1, "disagree": 0}, "mean_difference": -1.0, "mean_absolute_difference_as_percent_of_the_mean_size": 9.1, "mean_absolute_difference_in_changes_between_members_as_percent_of_their_mean_size": 11.1}}}]}